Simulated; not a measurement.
{"formula": "Rb2GdCl5", "space_group": "Pnma", "property": "electric field gradients and quadrupole couplings", "method": {"name": "r²SCAN+rVV10", "program": "dft", "known_error": "In our tests on 74 crystals, none a known magnet or with a U, 83 quadrupole couplings lay typically 10% from the measured ones, but small ones can be far off, and in four salts with nearly degenerate d orbitals Fe's Mössbauer splittings were mostly 1.6 to 3 times too large."}, "notes": ["The gradients are for atoms at rest. Vzz is the tensor's principal value of largest size. A coupling is the size of eQVzz/h, for the isotope's tabulated quadrupole moment Q (Stone, IAEA, INDC(NDS)-0833, 2021). A site's number counts its element's sites in the structure's order.", "Spin–orbit coupling is left out, which can move the gradients at and beside Gd. In our tests it moved some heavy elements' by next to nothing, and Bi's in Bi₂Se₃ by over half.", "The gradient at Gd is less sure than the known error says: in our tests on three metals, Gd's was 0.4 to 1.6 times the measured one.", "The gradients are those of the magnetic state, whose order, uneven filling of the orbitals or slight distortion can give a site a gradient or an asymmetry that the structure's symmetry forbids. Where it makes a site's atoms differ, the largest is given. An NQR line leaves out the hyperfine field of that order, which would split it.", "The remaining notes are on the crystal's structure and ground state.", "The gap of a halide in r²SCAN+rVV10 is typically 25 to 35% too narrow, by our tests.", "r²SCAN+rVV10 can choose the wrong magnetic order, or give one to a crystal that really has none."], "caution": "Some of these results are doubtful; see the notes after them.", "structure": {"cell": {"a": 12.864, "b": 8.77, "c": 8.068}, "sites": [["Rb", "8d", 0.1698, 0.0088, 0.0677], ["Gd", "4c", 0.0053, 0.25, 0.5722], ["Cl", "4c", 0.0104, 0.25, 0.9093], ["Cl", "4c", 0.1808, 0.25, 0.3923], ["Cl", "4c", 0.3014, 0.25, 0.8517], ["Cl", "8d", 0.0672, 0.5448, 0.6674]], "relaxed_in": "r²SCAN+rVV10", "starting_structure": "a calculated one from the Materials Project"}, "values": {"sites": {"Rb": {"Vzz_1e21_V_per_m2": -2.06, "asymmetry": 0.99, "isotope": "87Rb", "quadrupole_coupling_size_MHz": 6.65, "highest_NQR_line_MHz": 3.83}, "Gd": {"Vzz_1e21_V_per_m2": -8.73, "asymmetry": 0.03, "isotope": "155Gd", "quadrupole_coupling_size_MHz": 268, "highest_NQR_line_MHz": 134}, "Cl1": {"Vzz_1e21_V_per_m2": 4.75, "asymmetry": 0.34, "Vzz_axis": "along c (towards a neighbouring Gd)", "isotope": "35Cl", "quadrupole_coupling_size_MHz": 9.38, "highest_NQR_line_MHz": 4.78}, "Cl2": {"Vzz_1e21_V_per_m2": 3.21, "asymmetry": 0.17, "Vzz_axis": "towards a neighbouring Gd", "isotope": "35Cl", "quadrupole_coupling_size_MHz": 6.33, "highest_NQR_line_MHz": 3.18}, "Cl3": {"Vzz_1e21_V_per_m2": 3.58, "asymmetry": 0.85, "Vzz_axis": "towards a neighbouring Gd", "isotope": "35Cl", "quadrupole_coupling_size_MHz": 7.06, "highest_NQR_line_MHz": 3.93}, "Cl4": {"Vzz_1e21_V_per_m2": 3.79, "asymmetry": 0.89, "Vzz_axis": "at 36° to its shortest bond (to Gd)", "isotope": "35Cl", "quadrupole_coupling_size_MHz": 7.48, "highest_NQR_line_MHz": 4.2}}}, "ground_state": {"method": "r²SCAN+rVV10", "program": "dft", "energy_above_hull_meV_per_atom": 0, "magnetic_order": "ferromagnetic", "kind_of_order_is_decided_in_this_method": false}, "notes_on_the_results": {"notes": ["By Löwdin's projections, Cl1's p orbital along the axis of Vzz holds 1.81 electrons, and the two across it 1.91 each on average; Cl3's p orbital along the axis of Vzz holds 1.82 electrons, and the two across it 1.91 each on average; Cl4's p orbital along the axis of Vzz holds 1.78 electrons, and the two across it 1.87 each on average. These counts move charge from anions to cations, so they compare only between sites with like neighbours, and to about 0.03 electron. In our tests an imbalance of under 0.2 electron followed the gradient poorly.", "Where the asymmetry is near 1, Vzz's sign and axis say little.", "The remaining notes are on the crystal's structure and ground state.", "The magnetic order is undecided, since the lowest states are too close to rank with confidence."]}, "run_times": {"this_property": ["r²SCAN+rVV10 single point with electric field gradients (32 atoms, 64 k-points, spin-polarised): 1.8 min on 16 vCPUs (Intel Xeon).", "r²SCAN+rVV10 single point (32 atoms, 64 k-points, spin-polarised): 3.9 min on 16 vCPUs (Intel Xeon).", "Together these used 92 vCPU-minutes."]}}